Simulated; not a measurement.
{"formula": "AlN", "space_group": "P6_3mc", "property": "the electronic and static permittivities, Born charges and optical vibrations at Γ", "method": {"name": "the dielectric response, starting from the crystal as relaxed in revPBE+D3", "program": "our DFT code", "run_in": "revPBE+D3", "as_run": ["Our DFT code calculated the response to a field and the vibrations at Γ by perturbation theory in revPBE+D3, for the relaxed crystal."], "by_quantity": ["birefringence: revPBE+D3, of the electrons alone, at long wavelengths; in size", "refractive index: revPBE+D3, of the electrons alone, at long wavelengths"], "in_general": "Perturbation theory gives the electronic permittivity and, except in most magnets, the Born charges. Where it can't take the ground state's functional, another stands in. Harmonic vibrations give the ions' part. Against measurements, r²SCAN's electronic permittivity was typically 5% off (HSE06's 2%), at worst 31% high or 66% low, and the top frequency 3%. Across 120 crystals, r²SCAN's static permittivity was typically 4% off below 20, and 21% above. Our DFT code gives the electrons' response and force constants. A repeat uses VASP. Our own scripts take slopes where runs give only forces or Berry phases, impose symmetry and sum rules, find the modes, and apply Gonze and Lee's formulas."}, "notes": ["Our DFT code calculated the response to a field and the vibrations at Γ by perturbation theory in revPBE+D3, for the relaxed crystal."], "values": {"electronic_permittivity": 4.48, "static_permittivity": 8.5, "refractive_index": 2.118, "birefringence": 0.053, "lowest_optical_vibration_at_Γ_in_cm⁻¹": 235, "highest_vibration_at_Γ_without_the_longitudinal_shift_in_cm⁻¹": 731, "highest_vibration_at_Γ_with_the_longitudinal_shift_in_cm⁻¹": 914}, "structure": {"cell": {"a": 3.102, "c": 4.964}, "sites": [["Al", "2b", "1/3", "2/3", 0], ["N", "2b", "1/3", "2/3", 0.382]], "relaxed_in": "revPBE+D3", "starting_structure": "a measured one from the Crystallography Open Database"}, "notes_on_the_results": {"notes": ["Electronic permittivity ε∞, with the ions held: 4.41 in the plane of a and b and 4.64 along c, with a mean of 4.48. Well below the gap and above the vibrations, the mean gives a refractive index of 2.118, and the birefringence is 0.053, with the higher index for a field along c.", "Born charges in e, as means over directions: Al +2.58, N −2.58. For a shift and a field along c they are +2.69 and −2.69.", "Static permittivity, with the ions free and the cell held: 7.97 in the plane of a and b and 9.47 along c, with a mean of 8.47. Of the 3.99 that the ions add to the mean, 2.38 comes from the vibration at 680 cm⁻¹ (kinetic energy 66% N and 34% Al) and 1.61 from that at 621 cm⁻¹ (66% N and 34% Al). The polar vibrations' mean frequency, weighted by what each adds and taken over inverse squares, is 654 cm⁻¹.", "Optical vibrations at Γ, without the longitudinal shift, in cm⁻¹: 235 (×2), 552, 621*, 671 (×2), 680* (×2), 731. Those marked * are infrared-active. The lowest one's kinetic energy is 71% Al and 29% N, and the highest one's 100% N. With the field that a long polar wave brings, the highest frequency in any direction is 914 cm⁻¹, and that vibration's kinetic energy is 66% N and 34% Al."]}, "run_times": {"this_calculation": ["Our DFT code, revPBE+D3 DFPT Γ-point phonons, permittivity and Born charges with their ground state (4 atoms, 320 k-points, 384-point k-mesh for the field's response in a reduced basis): 38 s on 4 vCPUs (Intel Xeon)."]}}